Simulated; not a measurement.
{"property": "adsorption energy", "adsorbate": "TiCl4", "adsorbate_name": "titanium tetrachloride", "adsorbate_formula": "Cl4Ti", "surface": "bare α-MoO₃(010)", "series": ["Adsorption of the compounds MCl4 on bare α-MoO₃(010), changing the central atom M", "Adsorption of TiCl4 on bare oxides, changing the oxide"], "definition": "The energy of the slab with one adsorbate, less those of the relaxed clean slab and the free adsorbate, so that a negative one means binding. It has no zero-point, thermal or spin–orbit term.", "method": "Plane-wave PAW DFT, with a dipole correction and Gaussian smearing of 0.01 eV, extrapolated to none. r²SCAN+rVV10 relaxed the slabs at a cutoff of 570 eV with a shifted 2×2 mesh. rev-vdW-DF2, RPBE-D3, HSE06-D3 and ωB97M-V are self-consistent single points on those structures, at 510 eV (570 for ωB97M-V). D3 is the dftd3 library's, with zero damping for RPBE and Becke–Johnson damping for HSE06. The free adsorbate is in a box, at Γ. The DFT code's cutoffs are the middle of a smooth edge, and its single points have its search for lower electronic states. The slab's runs have no spin, and that with the adsorbate was tested for a magnetic state.", "slab": "The slab was cut from the bulk crystal, with one double layer of octahedra, of which the lower Mo and two in three of their O are held. Its cell has 54 O and 18 Mo, and one adsorbate on one side, which is 0.77 per nm².", "search": "The learned potential PET-MAD with D3 and another learned potential proposed poses from 208 starts and 48 further moves. DFT took a few steps in 10 trials, and went on to relax 4. The search was for the whole molecule, and didn't look for its reactions, whose products may lie much lower. Starts were put in contact, so a barrier may lie between the gas and a structure here.", "known_errors": "Against 25 measured energies of small molecules on bare MgO, TiO₂ and ZnO, r²SCAN+rVV10 passed our check. It missed them by 0.12 eV on average (20% of their mean), always binding too strongly, and changes between like cases by 0.08 eV (23%). The other methods' errors in the energies were 9% in rev-vdW-DF2, 17% in RPBE-D3, 24% in HSE06-D3 and 19% in ωB97M-V. None of those adsorbates had Cl or Ti, so this case counts as unchecked. In 76 adsorptions of molecules on silicon and, less often, its oxide and nitride, mostly weak ones, the mean differences from our values corrected to CCSD(T) were 8% (0.05 eV) for r²SCAN+rVV10, 10% for rev-vdW-DF2, 12% for ωB97M-V, 15% for RPBE-D3 and 17% for HSE06-D3. In 70 random cases, two searches that were at least as thorough as this one differed by over 0.05 eV in five (by up to 1.2 eV, or about 50%), and in a sixth only one of them found a minimum with the molecule whole. So a lower structure is missed in a few per cent or more. In 25 cases, 1.3 to 2 times the area moved the energy by 0.02 eV on average (1%), and 0.19 at most. In 27 cases on nine crystalline faces, a slab half as thick again moved it by 0.01 eV on average (1%) and 0.08 at most, but on rutile TiO₂(110) the thickness moved it by up to 0.3 eV (12%).", "notes": ["The face's indices are those of the setting Pbnm. The slab is one sheet, which is too thin for a step that removes Mo."], "adsorption_energy_eV": {"r²SCAN+rVV10": -0.38, "rev-vdW-DF2": -0.28, "RPBE-D3": -0.34, "HSE06-D3": -0.49, "ωB97M-V": -0.4}, "agreement": "The 5 functionals agree on the sign. They span 0.21 eV, or 55% of r²SCAN+rVV10's value.", "in_r²SCAN+rVV10": {"geometry": {"about": "A bond here is a distance within 0.4 Å of the sum of two covalent radii, or 0.3 Å with H.", "binding": "No atom of it is within bonding distance of the surface, and it has no ordinary hydrogen bond.", "pair_that_comes_nearest_to_a_bond_ang": {"adsorbate Ti to surface O": 3.08}, "height_of_its_lowest_Cl_over_the_outermost_O_ang": 1.8, "its_most_changed_bonds_free_and_adsorbed_ang": {"Ti–Cl": [[2.172, 2.182], [2.172, 2.182], [2.172, 2.168], [2.172, 2.174]]}, "largest_move_in_the_slab_but_for_H_ang": {"O": 0.07}, "shortest_distance_to_its_periodic_images_ang": 7.43}, "parts_of_the_energy_eV": {"straining_the_slab": 0.01, "straining_the_adsorbate": 0.02, "joining_the_two_in_those_shapes": -0.41}, "rVV10's_term_within_the_whole_eV": -0.3, "bader_charges_e": {"net_on_the_adsorbate's_atoms": 0.04}, "dipole_of_the_free_adsorbate_debye": 0.0, "shift_of_the_vacuum_level_on_adsorption_eV": -0.02, "vibrations": {"about": "Harmonic and unscaled. The slab is fixed. Modes against the surface are rough, and those under 100 cm⁻¹ aren't listed.", "free_per_cm": [505, 502, 502, 384, 133, 133, 133, 113, 113], "adsorbed_per_cm": [500, 495, 490, 380, 138, 137, 131, 119, 118], "change_of_zero_point_energy_on_adsorption_eV": 0.01}, "other_relaxed_structures": [{"binding": "Its Ti is bonded to 1 O of the surface.", "closest_bonds": ["adsorbate Ti (which had bonds to 4 Cl) to surface O (which had bonds to 1 Mo), 2.49 Å"], "energy_from_the_same_zero_eV": -0.37}], "structure": {"about": "In Å, from the slab's nearest atom, with z along the outward normal.", "cell_ang": [[11.036, 0.0, 0.0], [0.0, 11.71, 0.0], [0.0, 0.0, 27.0]], "adsorbate": ["Ti 0.00 1.24 2.82", "Cl 0.00 -0.92 3.09", "Cl 0.00 2.13 4.79", "Cl -1.80 1.93 1.81", "Cl 1.80 1.93 1.81"], "nearest_atoms_of_the_slab": ["O 0.00 0.00 0.00", "O 3.71 0.02 0.00", "O -3.71 0.02 0.00", "O 0.00 4.03 0.02", "O 3.70 3.98 0.01", "O -3.70 3.98 0.01", "O 0.00 1.96 -1.83", "O 3.68 1.95 -1.85", "O -3.68 1.95 -1.85", "O 0.00 -3.84 0.00"]}}, "orbital_levels_from_the_vacuum_eV": {"about": "A thin slab's edges differ from a thick crystal's, and may be those of either face. An empty level within 1.2 eV of the vacuum is left out.", "r²SCAN+rVV10": {"clean_slab_over_the_whole_zone": {"highest_filled": -8.9, "lowest_empty": -6.58}, "free_adsorbate": {"highest_filled": -8.6, "lowest_empty": -4.53}, "clean_slab_on_the_mesh": {"highest_filled": -9.01, "lowest_empty": -6.4}, "with_the_adsorbate_on_the_mesh": {"highest_filled": -8.61, "lowest_empty": -6.38, "shares_of_those_on_the_adsorbate": [0.97, 0.0]}}, "HSE06": {"clean_slab_over_the_whole_zone": {"highest_filled": -9.62, "lowest_empty": -6.35}, "free_adsorbate": {"highest_filled": -9.23, "lowest_empty": -4.11}, "clean_slab_on_the_mesh": {"highest_filled": -9.74, "lowest_empty": -6.15}, "with_the_adsorbate_on_the_mesh": {"highest_filled": -9.22, "lowest_empty": -6.15, "shares_of_those_on_the_adsorbate": [0.97, 0.0]}}}, "runs_below": "They are those on the slab with its adsorbate, and any that ran out of memory. The references' had like inputs, and are left out with their warnings. The first steps were stopped after six on purpose, which the DFT code can call a failure.", "run_times": ["relaxations with a learned potential, and not DFT (77 atoms): 13 s on one shared H100.", "search for poses with the learned potential PET-MAD-S 1.6.0 and D3 (77 atoms): 1,072 s on 16 vCPUs (AMD EPYC).", "r²SCAN+rVV10 first steps from several poses in the DFT code, 3 runs (77 atoms): 351 to 603 s each on 8 vCPUs (AMD EPYC).", "r²SCAN+rVV10 relaxation, 4 runs (77 atoms): 72 to 293 s each on 8 vCPUs (AMD EPYC, Intel Xeon).", "r²SCAN+rVV10 forces at displaced structures, for vibrations, in the DFT code (77 atoms): 1,202 s on 8 vCPUs (AMD EPYC).", "r²SCAN+rVV10 single point, 3 runs (77 atoms): 391 to 490 s each on 8 vCPUs (AMD EPYC).", "rev-vdW-DF2 and RPBE single points (77 atoms): 193 s on 8 vCPUs (Intel Xeon).", "HSE06 single point (77 atoms): 25 s on one H200.", "ωB97M-V single point (77 atoms): 46 s on one H200."]}